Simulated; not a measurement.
{"formula": "Fr2MnF5", "space_group": "P4/mmm", "property": "magnetic ground state among collinear orders", "method": {"name": "r²SCAN+U (U = 1.7 eV on Mn)", "program": "dft", "known_error": "On oxides and halides with a U in our tests, it told rightly whether a magnet has a net moment or is an antiferromagnet in 158 of 184, missed measured ordered moments by 0.3 μB on average, and gave an order to 10 of 11 that really have none."}, "notes": ["The moments are spins alone, and a site's is that within a sphere whose radius is about 0.4 of its atom's shortest bond.", "The values with spin–orbit coupling rest on a further run, with no atom moved and the spins started along c. All the others leave it out.", "Nearly all the compounds of Fr from which the hull is built are copies of like elements' compounds, so a missing competing phase is likelier than usual.", "In our tests on five chlorides and bromides, the gap in r²SCAN with a U was up to 1.5 eV too narrow. We have tested no fluoride, whose gap may be several eV too narrow."], "caution": "Some of these results are doubtful; see the notes after them.", "structure": {"cell": {"a": 6.544, "c": 4.307}, "sites": [["Fr", "2e", 0, 0.5, 0.5], ["Mn", "1a", 0, 0, 0], ["F", "1b", 0, 0, 0.5], ["F", "4j", 0.2017, 0.2017, 0]], "relaxed_in": "r²SCAN+U (U = 1.7 eV on Mn)", "starting_structure": "a guess, made by putting other elements into another crystal's structure, with its cell estimated from like compounds, by learned potentials and a fit to DFT's volumes"}, "values": {"magnetic_order": "antiferromagnetic", "kind_of_order_is_decided_in_this_method": true, "net_moment_μB_per_formula_unit": 0.0, "site_moments_μB": {"Mn": [3.29, -3.29]}, "with_spin_orbit": {"sizes_of_spin_moments_μB": {"Mn": 3.29}}, "without_it_on_the_same_k_points": {"sizes_of_spin_moments_μB": {"Mn": 3.29}}, "list_of_orders": [{"order": "the ground state's order (spins opposed in all of the Mn–Mn pairs at 4.31 Å and none at 6.54 Å)", "energy_meV_per_magnetic_atom": -36}, {"order": "spins opposed in all of the Mn–Mn pairs at 4.31 Å and half at 6.54 Å", "energy_meV_per_magnetic_atom": -35}, {"order": "spins opposed in all of the Mn–Mn pairs at 4.31 Å and all at 6.54 Å", "energy_meV_per_magnetic_atom": -35}, {"order": "spins opposed in none of the Mn–Mn pairs at 4.31 Å and all at 6.54 Å", "energy_meV_per_magnetic_atom": -0.1}, {"order": "parallel spins", "energy_meV_per_magnetic_atom": 0}]}, "ground_state": {"method": "r²SCAN+U", "program": "dft", "energy_above_hull_meV_per_atom": 0}, "notes_on_the_results": {"notes": ["By their coarse meshes of k-points, the list's energies can be several meV off.", "Spins are opposed in all of the Mn–Mn pairs at 4.31 Å. The spins form alternating (001) layers, 4.3 Å apart. The pairs that F bridges at over 140° are Mn–F–Mn at 4.31 Å (180°), all opposed.", "This is the lowest state found from six collinear starts. The list's distances and energies, per Mn, are from rougher runs with fewer k-points, on the structure relaxed from parallel spins. With the full k-points, and relaxed only where that promised a gain, this state lies 36 meV per Mn below parallel spins. Relaxing this order promised next to no gain, so its structure is the one to which the parallel start relaxed. The list leaves out further states, from 0.0 up.", "The electrons with a U may settle in several states, and this is the lowest that a search found in this cell."]}}